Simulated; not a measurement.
{"formula": "TiGa6", "space_group": "P6_3/mmc", "property": "relaxed structure and formation energy", "method": {"name": "r²SCAN", "program": "dft", "known_error": "On alloys and other crystals with few anions or none in our tests, it missed measured formation enthalpies by 0.05 eV per atom and volumes by 1.5% on average. Its competing phases and elements may have used any of our builds. Put on one zero, their energies agreed within 0.13 meV per atom in nine of ten, but about one magnetic run in fifty ended in another state."}, "notes": ["A learned potential took the relaxation's first steps, and DFT finished it. No distortion of lower symmetry was looked for, except any that an order of spins or orbitals brings, so the crystal may be unstable against one.", "The hull is built from a list of measured and predicted phases of these elements, in the same method. Most of those were relaxed by a learned potential and then loosely by DFT, which in a few left the potential's cell as it was.", "In our tests the cohesive energies of 22 transition metals missed by 0.4 eV per atom on average, and a compound carries its elements' errors in proportion.", "The states at the Fermi level are averaged over about 0.1 eV.", "A label such as Ga1 counts that element's sites, in the structure's order.", "The formation energy is relative to ω-Ti (lower in r²SCAN than its usual form) and α-Ga.", "Our list of phases has no other structure of this formula, so none was compared."], "values": {"formation_energy_eV_per_atom": -0.228, "energy_above_hull_meV_per_atom": 0, "cohesive_energy_eV_per_atom": 3.33, "band_gap_eV": 0.0, "states_at_fermi_level_per_eV_per_atom": 0.38, "unenhanced_sommerfeld_coefficient_mJ_per_K2_per_mol_of_atoms": 0.9, "density_g_per_cm3": 6.52, "volume_Å3_per_atom": 16.95, "magnetic_order": "none", "dimensions_of_bonding": 3, "is_polar": false, "nearest_neighbours_Å": {"Ga–Ga": 2.62, "Ti–Ga": 2.74}, "neighbours": {"Ti": "12 Ga (6 at 2.74 and 6 at 2.77 Å) [anticuboctahedron]", "Ga1": "2 Ti at 2.74 Å and 8 Ga at 2.77 Å", "Ga2": "8 Ga (2 at 2.62, 4 at 2.77 and 2 at 2.93 Å) and 2 Ti at 2.77 Å"}, "lowest_mixture_of_other_formulas": [{"formula": "TiGa3", "space_group": "I4/mmm", "share_of_atoms": 0.571, "formation_energy_eV_per_atom": -0.397, "structure_is_from": "the Materials Project"}, {"formula": "Ga", "share_of_atoms": 0.429}], "energy_above_that_mixture_meV_per_atom": -1}, "structure": {"cell": {"a": 5.547, "c": 8.906}, "sites": [["Ti", "2c", "1/3", "2/3", 0.25], ["Ga", "6g", 0.5, 0, 0], ["Ga", "6h", 0.8427, 0.6854, 0.25]], "relaxed_in": "r²SCAN", "before_relaxation": {"source": "a calculated one, made by putting other elements into a structure from the Materials Project or the Crystallography Open Database and relaxing it with the learned potential PET-OMat", "space_group": "P6_3/mmc", "cell": {"a": 5.623, "c": 8.982}, "sites": [["Ti", "2c", "1/3", "2/3", 0.25], ["Ga", "6g", 0.5, 0, 0], ["Ga", "6h", 0.8419, 0.6838, 0.25]]}}, "notes_on_the_results": {"notes": ["No lower state came from starting with parallel or opposed spins."]}, "run_times": {"relaxation_and_ground_state": ["r²SCAN single point, 7 runs (14 atoms): from 10 s (196 k-points, light settings) to 27 s (196 k-points, spin-polarised, light settings) on 4 vCPUs (AMD EPYC), summing to 2.0 min.", "r²SCAN single point, 3 runs (28 atoms, spin-polarised, light settings): from 15 s (98 k-points) to 21 s (96 k-points) on 16 vCPUs (AMD EPYC), summing to 57 s.", "r²SCAN relaxation (14 atoms, 245 k-points, 5 steps): 9 s on 16 vCPUs (AMD EPYC).", "r²SCAN single point with band energies (14 atoms, 245 k-points, bands at 95 k-points): 12 s on 16 vCPUs (AMD EPYC).", "Together these used 29 vCPU-minutes."]}}